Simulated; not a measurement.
{"formula": "NbPdAu", "space_group": "I4mm", "property": "optical response and colour of a metal", "method": {"name": "r²SCAN", "program": "dft", "known_error": "In our tests on 21 metals, its reflectance near 633 nm missed the measured one by 4 percentage points in the median, but by 19 to 28 in copper, TiN and AuAl₂, and in an earlier test by 38 in VN."}, "notes": ["The spectrum is that of independent particles, without local fields or spin–orbit coupling. The free electrons' damping isn't calculated, but taken as 0.1 eV. The transitions between bands are smeared by 0.1 eV, and their lifetimes, which would smooth peaks and dips, are left out.", "A reflectance is a flat surface's at normal incidence, and the colour is that of its mirror reflection in daylight. They and ε are means over polarisations. The film is free-standing and has that mean ε, and the sunlight is AM1.5G. The sphere is far smaller than the wavelength, and a value for a range is a mean over photon energy. The dip is the lowest clear local minimum from 390 to 750 nm, and its place is only rough.", "r²SCAN puts the filled d bands of Au too high, so any transitions from them begin too low, in a true metal by some tenths of an eV.", "The lowest plasmon is taken as the first energy at which ε₁ rises through zero with an ε₂ under 2, or under 5 if that zero is sharp. The strongest peak of energy loss can lie far higher. Over 8 eV ε₁ often grazes zero, so the plasmon can be many eV wide, and another zero could have counted. Its energy hasn't been tested against measurement."], "caution": "The crystal's structure or ground state is in some doubt; see the notes after the results.", "structure": {"cell": {"a": 2.855, "c": 12.171}, "sites": [["Nb", "2a", 0, 0, 0], ["Pd", "2a", 0, 0, 0.342], ["Au", "2a", 0, 0, 0.6709]], "relaxed_in": "r²SCAN", "starting_structure": "a calculated one from the Alexandria database"}, "values": {"unscreened_plasma_energy_of_free_electrons_eV": 6.0, "least_unscreened_plasma_energy_over_polarisations_eV": 5.24, "polarisation_of_plasmon_and_onset": "across c", "lowest_plasmon_eV": 11.34, "interband_onset_eV": null, "reflectance_percent": {"450 nm": 49, "550 nm": 62, "633 nm": 66, "650 nm": 67}, "permittivity_at_633_nm": {"ε1": -11, "ε2": 18}, "dip_in_reflectance": {"wavelength_nm": 410, "reflectance_percent": 45}, "interband_ε2": {"0.5 eV": 99, "0.75 eV": 67, "1 eV": 48, "1.25 eV": 37, "1.5 eV": 27, "2 eV": 17, "3 eV": 12, "5 eV": 8.9}, "plasmonic_quality_−ε1/ε2_at_633_nm": 0.62, "colour_CIELAB": {"L*": 83, "a*": 1, "b*": 11, "C*": 11}, "sunlight_absorbed_by_an_opaque_piece_percent": 32, "daylight_through_a_10_nm_film_percent": 27, "width_of_hyperbolic_range_eV": 0.0, "absorption_of_a_small_sphere_in_water_um2_per_um3": {"400 to 700 nm": 17, "700 to 1350 nm": 3.5}, "mean_interband_ε2_from_800_to_2500_nm": 53}, "ground_state": {"method": "r²SCAN", "program": "dft", "energy_above_hull_meV_per_atom": 88, "magnetic_order": "none"}, "notes_on_the_results": {"notes": ["The free electrons' plasma energy is 6.00 eV (6.3 across c and 5.2 along c). The plasmon is given for light polarised across c, where the crystal conducts best. With the transitions between bands, the lowest plasmon lies at 11.34 eV, where that polarisation's ε₁ rises through zero and ε₂, with the free electrons' part, is 1.7.", "For light polarised across c, the ε₂ of the transitions between bands is already over 1 at 0.3 eV, the lowest energy that is looked at, so no onset is given. A clear window, in which it stays under 1 just above the plasmon, is looked for only where the plasmon lies under 5 eV.", "At 633 nm, by axis, ε is −15 + 17i across c and −3.8 + 18i along c. Depending on the polarisation, it reflects 71% across c and 57% along c, a contrast of 14 points.", "The absorption of a small sphere of it in water has no strong, clear peak between 0.5 and 5 eV, but rises to 61 μm² per μm³ by 5 eV. The sphere's plasmon needs ε₁ near −3.5 and a small ε₂.", "From 2.65 eV to 3.93 eV, ε₁ is negative for one polarisation and positive for another. But to count as hyperbolic it has to be larger in size than ε₂ in both, and no such range is 0.05 eV wide. Within that stretch it comes nearest at 3.53 eV, where ε is −4.2 + 14i across c and 4.7 + 15i along c.", "The remaining notes are on the crystal's structure and ground state.", "The crystal lies 88 meV per atom above another structure of this formula, one from Alexandria in space group Pnma."]}, "run_times": {"this_property": ["r²SCAN single point with independent-particle optics (3 atoms, 1,125 k-points, 52 bands, k·p interpolation between the k-points): 24 s on 4 vCPUs (AMD EPYC)."]}}